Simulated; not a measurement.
{"formula": "C11H9N5S", "space_group": "P-1", "property": "Bader charges", "method": {"name": "r²SCAN+rVV10, with Bader's analysis of the density", "program": "our DFT code", "known_error": "In our tests on over 100 crystals, our DFT code's and VASP's mean charges of an element differed by 0.01 e in the median, and by about 0.3 e at most, in perchlorates, where our DFT code's match a calculation with all the electrons."}, "notes": ["Sites are numbered by element in the order of the structure's list, and are given only where an element's atoms differ by 0.05 e or more.", "A Bader charge is not an oxidation state: in a salt it's usually smaller, and in an alloy it also counts how the atoms share the space.", "Our own script averages the atoms' charges, and gives any maximum of the density on a bond between two like atoms of a non-metal or metalloid to those atoms."], "caution": "The crystal's structure or ground state is in some doubt; see the notes after the results.", "structure": {"cell": {"a": 6.665, "b": 7.62, "c": 11.279, "alpha": 91.15, "beta": 94.48, "gamma": 104.72}, "sites": [["C", "2i", 0.1027, 0.3201, 0.1751], ["C", "2i", 0.1666, 0.5197, 0.1857], ["C", "2i", 0.2214, 0.2986, 0.5863], ["C", "2i", 0.2246, 0.1937, 0.6841], ["C", "2i", 0.2629, 0.8019, 0.2716], ["C", "2i", 0.2748, 0.4885, 0.5998], ["C", "2i", 0.275, 0.6022, 0.4973], ["C", "2i", 0.2777, 0.2778, 0.7982], ["C", "2i", 0.28, 0.1681, 0.8981], ["C", "2i", 0.3299, 0.4676, 0.8132], ["C", "2i", 0.3306, 0.5714, 0.7138], ["H", "2i", 0.0234, 0.7319, 0.7686], ["H", "2i", 0.0498, 0.2787, 0.0829], ["H", "2i", 0.1787, 0.2345, 0.4982], ["H", "2i", 0.1854, 0.0471, 0.6733], ["H", "2i", 0.2298, 0.2607, 0.2052], ["H", "2i", 0.2664, 0.9107, 0.1001], ["H", "2i", 0.3281, 0.7491, 0.5109], ["H", "2i", 0.3669, 0.5315, 0.9017], ["H", "2i", 0.3765, 0.7185, 0.7237], ["N", "2i", 0.1854, 0.6299, 0.0984], ["N", "2i", 0.2132, 0.5217, 0.3948], ["N", "2i", 0.2148, 0.6165, 0.2941], ["N", "2i", 0.2433, 0.7997, 0.152], ["N", "2i", 0.2822, 0.0768, 0.9786], ["S", "2i", 0.3252, 0.9834, 0.3647]], "relaxed_in": "r²SCAN+rVV10", "starting_structure": "a measured one from the Crystallography Open Database"}, "values": {"mean_charges_e": {"C": 0.3, "H": 0.14, "N": -0.92, "S": 0.03}, "charges_of_unlike_sites_e": {"C1": 0.02, "C2": 1.07, "C3": 0.0, "C4": 0.0, "C5": 0.61, "C6": 0.0, "C7": 0.65, "C8": 0.09, "C9": 0.93, "C10": -0.01, "C11": -0.03, "H1": 0.05, "H2": 0.08, "H3": 0.1, "H4": 0.08, "H5": 0.08, "H6": 0.54, "H7": 0.14, "H8": 0.1, "H9": 0.08, "N1": -0.76, "N2": -0.77, "N3": -0.87, "N4": -0.89, "N5": -1.31}, "mean_basin_volumes_Å3": {"C": 9.6, "H": 6.2, "N": 15.1, "S": 32.1}}, "ground_state": {"method": "r²SCAN+rVV10", "program": "our DFT code", "energy_above_hull_meV_per_atom": 277, "magnetic_order": "none"}, "notes_on_the_results": {"notes": ["The basins leave out 2% of the cell, where the density is under 0.001 electrons per bohr³.", "The remaining notes are on the crystal's structure and ground state.", "Its volume ends 6% smaller than in the measured structure from which it began. The calculation leaves out thermal and zero-point expansion.", "In our tests on crystals of molecules, so narrow a gap in r²SCAN+rVV10 was typically 25 to 40% narrower than HSE06's, which may itself be too narrow."]}, "run_times": {"this_property": ["Our DFT code, r²SCAN+rVV10 single point with Bader charges (52 atoms, 80 k-points): 33 s on 16 vCPUs (AMD EPYC)."]}}